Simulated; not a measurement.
{"formula": "Nb3MoCo2", "space_group": "Fmm2", "property": "Bader charges", "method": {"name": "r²SCAN, with Bader's analysis of the density", "program": "our DFT code", "known_error": "In our tests on over 100 crystals, our DFT code's and VASP's mean charges of an element differed by 0.01 e in the median, and by about 0.3 e at most, in perchlorates, where our DFT code's match a calculation with all the electrons."}, "notes": ["Sites are numbered by element in the order of the structure's list, and are given only where an element's atoms differ by 0.05 e or more.", "A Bader charge is not an oxidation state: in a salt it's usually smaller, and in an alloy it also counts how the atoms share the space.", "Our own script averages the atoms' charges, and gives any maximum of the density on a bond between two like atoms of a non-metal or metalloid to those atoms.", "Electrons between the atoms, as in an electride, count as an atom's unless the density has a maximum there.", "The remaining notes are on the crystal's structure and ground state.", "r²SCAN puts the magnetic metals Cr, Fe and Co too low in energy beside many of their compounds, so one that has been made can seem unstable, most of all where that element is among its competing phases."], "structure": {"cell": {"a": 4.931, "b": 8.579, "c": 8.501}, "sites": [["Nb", "4a", 0, 0, 0], ["Nb", "8c", 0, 0.1601, 0.3422], ["Mo", "4a", 0, 0, 0.6833], ["Co", "8b", 0.25, 0.25, 0.0929]], "relaxed_in": "r²SCAN", "starting_structure": "a calculated one, made by putting other elements into a structure from the Materials Project or the Crystallography Open Database and relaxing it with the learned potential PET-OMat"}, "values": {"mean_charges_e": {"Nb": 0.74, "Mo": -0.08, "Co": -1.08}, "charges_of_unlike_sites_e": {"Nb1": 0.81, "Nb2": 0.71}, "mean_basin_volumes_Å3": {"Nb": 15.0, "Mo": 17.4, "Co": 13.7}}, "ground_state": {"method": "r²SCAN", "program": "our DFT code", "energy_above_hull_meV_per_atom": 85, "magnetic_order": "none"}, "run_times": {"this_property": ["Our DFT code, r²SCAN single point with Bader charges (6 atoms, 10×10×10 k-mesh): 44 s on 4 vCPUs (AMD EPYC)."]}}